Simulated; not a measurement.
{"formula": "Ni3Zn2Ga", "space_group": "P-3m1", "property": "plasma frequency and Fermi velocity", "method": {"name": "r²SCAN", "program": "The DFT code and BoltzTraP2 26.3.1", "known_error": "In our tests on 28 metals, its plasma frequencies missed the measured ones by 13% in the median and were mostly too high, most of all in the magnets Fe and FeSn, at 1.7 and 2.6 times the measured."}, "notes": ["BoltzTraP2 interpolated the bands from 2206 irreducible k-points. The sums over the Fermi surface are at 300 K, without spin–orbit coupling. The plasma frequency is Drude's, unscreened. All electrons are taken to have one mean free path λ, which isn't calculated. Correlations that make electrons heavier are left out."], "values": {"plasma_frequency_eV": 6.54, "rms_fermi_velocity_1e5_m_per_s": 5.93, "resistivity_times_mean_free_path_1e-16_ohm_m2": 7.17, "lowest_plasma_frequency_eV": 6.47, "highest_plasma_frequency_eV": 6.57, "resistivity_times_mean_free_path_along_best_axis_1e-16_ohm_m2": 7.01, "resistivity_times_mean_free_path_along_worst_axis_1e-16_ohm_m2": 7.5}, "structure": {"cell": {"a": 4.041, "c": 4.955}, "sites": [["Ni", "1a", 0, 0, 0], ["Ni", "2d", "1/3", "2/3", 0.3411], ["Zn", "2d", "1/3", "2/3", 0.842], ["Ga", "1b", 0, 0, 0.5]], "relaxed_in": "r²SCAN", "starting_structure": "a calculated one from the Alexandria database"}, "ground_state": {"method": "r²SCAN", "program": "dft", "energy_above_hull_meV_per_atom": 5, "magnetic_order": "none"}, "notes_on_the_results": {"notes": ["The plasma frequency is 6.57 eV in the ab plane and 6.47 along c, with a root mean square of 6.54. On their own k-mesh, these sums have 0.54 states per eV and atom at the Fermi level.", "The resistivity times λ is 7.01 × 10⁻¹⁶ Ω m² in the ab plane and 7.50 along c, with a harmonic mean of 7.17."]}, "run_times": {"this_property": ["r²SCAN single point with band energies, 5 runs (6 atoms, 800 k-points): from 9 s (bands at 131 k-points) to 31 s (bands at 320 k-points) on 4 vCPUs, summing to 96 s.", "r²SCAN single point with band energies, 3 runs (6 atoms, 800 k-points): from 11 s (bands at 884 k-points) to 12 s (bands at 1,103 k-points) on 16 vCPUs (Intel Xeon), summing to 34 s.", "BoltzTraP2, band interpolation and Boltzmann transport, 4 runs (6 atoms, 4 bands): from 10 s (131 irreducible k-points) to 37 s (2,206 irreducible k-points) on 4 vCPUs (AMD EPYC), summing to 70 s.", "Together these used 20 vCPU-minutes."]}}